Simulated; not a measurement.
{"material": "amorphous Zr₃₆Al₂₆Nb₂₃Y₁₅ oxide", "nominal_atomic_percent": {"Al": 8.93, "Nb": 7.9, "O": 65.64, "Y": 5.15, "Zr": 12.37}, "how_its_cells_were_made": "The learned potential PET-MAD-S 1.6 cooled 6 melts of about 100 atoms (starting temperature 3800 to 4400 K) at 84 to 97 K/ps, with its pressure corrected to DFT's, to 45% of their starting temperature, and then to 300 K in a few ps. VASP, in r²SCAN+rVV10 without spin, then relaxed each glass's atoms and volume at 0 K. Springs kept the hot anions from pairing. So fast a quench leaves more disorder than a real glass has, and the composition may really crystallise or unmix.", "cell": "Number 5 of 6. One cell's values scatter about the glass's.", "atoms_in_the_cell": {"Al": 9, "Nb": 8, "O": 67, "Y": 5, "Zr": 13}, "structure": {"method": "A learned potential's quench, last relaxed in r²SCAN+rVV10 by our DFT code.", "cubic_cell_side_angstrom": 11.004, "positions_angstrom": {"Al": [[5.94, 9.29, 1.44], [0.33, 2.31, 10.61], [6.21, 1.52, 1.2], [1.65, 8.64, 5.8], [5.63, 0.47, 4.04], [2.42, 9.46, 8.77], [1.64, 3.68, 7.64], [0.47, 5.79, 5.77], [0.62, 2.58, 5.12]], "Nb": [[0.0, 0.16, 6.87], [6.86, 4.5, 5.54], [9.54, 9.45, 4.29], [4.01, 8.45, 3.6], [5.5, 4.78, 0.95], [6.18, 1.65, 8.95], [0.66, 7.4, 2.91], [9.14, 6.87, 7.99]], "O": [[7.24, 1.54, 10.79], [10.7, 0.8, 0.42], [0.41, 5.67, 2.39], [1.23, 7.15, 4.89], [1.94, 5.9, 10.16], [5.38, 9.83, 3.37], [6.71, 10.71, 8.87], [8.81, 4.44, 2.98], [8.22, 3.23, 5.8], [10.1, 6.63, 6.44], [5.59, 3.49, 4.68], [7.91, 8.88, 5.07], [6.41, 8.88, 10.7], [6.8, 0.54, 5.34], [0.96, 0.72, 5.14], [9.55, 9.5, 0.14], [1.0, 7.85, 1.01], [0.21, 4.35, 4.84], [1.68, 9.9, 10.34], [7.18, 6.16, 4.65], [1.5, 2.53, 3.36], [9.71, 10.51, 8.06], [5.42, 4.59, 6.86], [2.64, 7.32, 2.81], [7.5, 5.86, 7.07], [2.16, 2.88, 6.1], [8.0, 1.33, 7.82], [10.88, 3.61, 0.75], [4.81, 7.44, 4.87], [5.33, 7.11, 7.9], [2.73, 9.47, 4.6], [6.22, 5.78, 2.29], [10.79, 2.23, 6.84], [6.96, 4.72, 10.84], [3.96, 10.36, 8.99], [10.12, 2.22, 4.0], [3.59, 5.3, 1.15], [0.98, 3.54, 9.28], [4.67, 2.01, 9.97], [10.14, 7.4, 9.45], [2.06, 1.95, 10.97], [5.21, 2.98, 1.34], [4.46, 8.3, 1.58], [9.44, 4.95, 8.65], [2.31, 8.28, 7.39], [9.89, 2.2, 9.49], [3.55, 8.02, 9.77], [9.17, 6.4, 0.93], [8.08, 8.43, 7.51], [4.09, 1.21, 4.46], [1.42, 5.38, 7.16], [8.88, 10.73, 3.16], [7.59, 6.86, 9.46], [5.84, 9.41, 6.84], [0.15, 9.36, 2.95], [6.74, 1.37, 2.9], [2.23, 10.79, 1.9], [9.73, 7.48, 3.65], [4.7, 5.36, 9.96], [5.16, 1.67, 7.32], [3.35, 3.87, 8.1], [0.04, 9.4, 5.78], [7.04, 3.37, 8.6], [7.41, 8.25, 1.9], [5.35, 10.98, 1.05], [9.27, 0.11, 5.59], [1.5, 10.73, 7.79]], "Y": [[3.03, 3.74, 10.33], [3.18, 6.32, 8.27], [10.78, 5.45, 10.46], [3.4, 0.31, 10.98], [8.93, 0.34, 10.04]], "Zr": [[8.32, 7.95, 0.02], [8.34, 1.46, 4.25], [7.66, 10.47, 6.92], [6.53, 7.61, 6.16], [0.44, 10.03, 0.9], [6.42, 5.32, 8.91], [8.16, 6.32, 2.74], [2.93, 7.11, 0.56], [4.22, 2.96, 6.24], [5.41, 8.99, 8.92], [9.1, 3.05, 7.9], [10.71, 3.78, 2.77], [2.3, 0.74, 3.66]]}}, "density": {"method": "The volume that VASP's r²SCAN+rVV10 gave after the learned potential's quench.", "known_error": "It was 4% from the measured density (root mean square) in 45 oxide glasses and dense films.", "g_per_cm3": 4.6}, "thermal_conductivity": {"method": "Calculated by the harmonic theory of Allen and Feldman, in r²SCAN+rVV10 without spin, by our plane-wave PAW DFT code. That relaxed the cell's atoms again at its volume, to 0.003 eV/Å, and found its force constants by perturbation theory, at 500 eV and Γ. They were interpolated to 4×4×4 wavevectors, with the long-ranged forces of the Born charges. A mode's diffusivity sums its couplings to the others by the heat flux, and we gave that sum's delta function a Gaussian's standard deviation of 1.2 meV, which is four spacings of the lower half of the modes. The modes have Bose–Einstein statistics, and the structure is frozen at every temperature. Anharmonicity, the long free paths of sound waves, any electrons' heat and a film's interfaces are left out.", "known_error": "It usually reads low, and it failed its check on films. For about 55 bulk oxide glasses at room temperature, it gave a median 0.8 of the measured value, and 0.65 to 1.1 for eight in ten. About a quarter of those were measured as diffusivities, which we multiplied by our own heat capacities. For 19 oxide and nitride films the median was 0.8 too, but that range was 0.5 to 1.6, and it predicted the changes between one laboratory's films no better than assuming none. In–Zn and In–Ga–Zn oxides read 0.45 to 0.75, and no oxide of Hf or Zr could be checked. Other temperatures are nearly unchecked, and the cold values can be much lower still, as Si₃N₄'s was at 100 K.", "at_300_k_w_per_m_k": 0.922, "along_x_y_and_z_at_300_k_w_per_m_k": [0.911, 0.952, 0.902], "by_temperature_w_per_m_k": {"100 K": 0.434, "150 K": 0.62, "200 K": 0.755, "250 K": 0.852, "300 K": 0.922, "400 K": 1.01, "500 K": 1.06, "600 K": 1.09}}, "dielectric_response": {"method": "Perturbation theory in r²SCAN+rVV10 by our DFT code, on a shifted 2×2×2 mesh, with the ions' part from the harmonic modes at Γ. One soft mode can dominate that part in a cell.", "known_error": "These weren't themselves checked against measurements. In 356 oxide cells both constants were a median 2% above those of a method in VASP, whose static constant erred by about 25% against measured oxides. That one was 1.6 to 1.8 times too high for five of nine films with much La or Zr, and only 0.4 to 0.6 of the four highest measured constants, those of Nb₂O₅, SrTa₂O₆, LaLuO₃ and a bismuth borate.", "electronic_dielectric_constant": 3.99, "static_dielectric_constant": 15.2, "mean_born_charges_e": {"Al": 3.07, "Nb": 5.31, "O": -2.31, "Y": 3.79, "Zr": 5.04}}, "run_times": ["r²SCAN+rVV10 relaxation, perturbation theory with a field and Allen–Feldman sums in our DFT code (102 atoms): 458 s on 16 vCPUs (AMD EPYC)."]}